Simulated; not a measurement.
{"series": "C (between the sites) paired with another guest in Rh", "what_changes": "the other guest", "about": "These values are gathered from the members' own records, and the series may have further members that aren't given here. A pair of members is compared in the methods that have both. The methods disagree on it if two put it in opposite orders, each by more than any stated margin, and it's otherwise too close to tell if one is within that margin. Signs are counted likewise. A percentage is null where the mean size is within the margin. Agreement between methods doesn't show that they're right.", "quantities": [{"quantity": "the greatest binding energy among the forms calculated, positive where the two attract, in eV", "methods_and_checks": ["Plane-wave PAW DFT in VASP 6.6.1, at 0 K and with no zero-point energy, in one periodic supercell of the ideal crystal. The learned potential PET-MAD proposed starts, and r²SCAN relaxed them. PBEsol and RPBE are single points on those structures, scaled to each one's own volume, and might themselves prefer others. All three share r²SCAN's corrections for a denser k-mesh and for elastic images. Against five measured pairs of substitutional metals in Cu and Ag, r²SCAN's mean error is 0.03 eV (29%), and it missed our mark on their differences, so close members may be out of order. It binds six measured pairs with interstitial guests in Nb and Ta 8 to 80% too weakly, which met our mark for two interstitials, and missed it for an interstitial with a substitutional guest. Compounds haven't been checked. In three tests in Al and Cu, a larger cell moved r²SCAN's values by 0.001 to 0.08 eV (2 to 60%)."], "members": [{"member": "Al (in place of Rh)", "note": "r²SCAN's are 3.36 Å apart.", "r²SCAN": 0.111, "PBEsol": 0.123, "RPBE": 0.113}, {"member": "C (between the sites)", "note": "r²SCAN's are 4.67 Å apart.", "r²SCAN": -0.029, "PBEsol": -0.031, "RPBE": -0.02}, {"member": "Cu (in place of Rh)", "note": "r²SCAN's are 3.32 Å apart.", "r²SCAN": 0.15, "PBEsol": 0.15, "RPBE": 0.141}, {"member": "F (off-centre in a vacancy of Rh)", "note": "r²SCAN's are 2.52 Å apart. Its own record lists doubts.", "r²SCAN": 0.438, "PBEsol": 0.425, "RPBE": 0.357}, {"member": "H (between the sites)", "note": "r²SCAN's are 4.67 Å apart.", "r²SCAN": -0.014, "PBEsol": -0.015, "RPBE": -0.011}, {"member": "N (between the sites)", "note": "r²SCAN's are 4.67 Å apart.", "r²SCAN": -0.026, "PBEsol": -0.027, "RPBE": -0.017}, {"member": "O (between the sites)", "note": "r²SCAN's are 4.15 Å apart. Its own record lists doubts.", "r²SCAN": 0.023, "PBEsol": 0.025, "RPBE": 0.025}, {"member": "Ti (in place of Rh)", "note": "r²SCAN's are 3.36 Å apart.", "r²SCAN": 0.086, "PBEsol": 0.103, "RPBE": 0.092}], "agreement": {"margin": 0.02, "all methods": {"on_each_member's_sign": {"agree": 5, "disagree": 0, "too_close_to_tell": 3}, "on_each_pair's_order": {"agree": 24, "disagree": 0, "too_close_to_tell": 4}}, "PBEsol against r²SCAN": {"on_each_member's_sign": {"agree": 7, "disagree": 0, "too_close_to_tell": 1}, "on_each_pair's_order": {"agree": 24, "disagree": 0, "too_close_to_tell": 4}, "mean_difference": 0.00175, "mean_absolute_difference_as_percent_of_the_mean_size": 5.5, "mean_absolute_difference_in_changes_between_members_as_percent_of_their_mean_size": 6.3}, "RPBE against r²SCAN": {"on_each_member's_sign": {"agree": 5, "disagree": 0, "too_close_to_tell": 3}, "on_each_pair's_order": {"agree": 25, "disagree": 0, "too_close_to_tell": 3}, "mean_difference": -0.00738, "mean_absolute_difference_as_percent_of_the_mean_size": 13.8, "mean_absolute_difference_in_changes_between_members_as_percent_of_their_mean_size": 16.0}}}, {"quantity": "the binding energy of the closest form calculated (r²SCAN's lowest of any within 0.15 Å of the least distance), positive where the two attract, in eV", "methods_and_checks": ["Plane-wave PAW DFT in VASP 6.6.1, at 0 K and with no zero-point energy, in one periodic supercell of the ideal crystal. The learned potential PET-MAD proposed starts, and r²SCAN relaxed them. PBEsol and RPBE are single points on those structures, scaled to each one's own volume, and might themselves prefer others. All three share r²SCAN's corrections for a denser k-mesh and for elastic images. Against five measured pairs of substitutional metals in Cu and Ag, r²SCAN's mean error is 0.03 eV (29%), and it missed our mark on their differences, so close members may be out of order. It binds six measured pairs with interstitial guests in Nb and Ta 8 to 80% too weakly, which met our mark for two interstitials, and missed it for an interstitial with a substitutional guest. Compounds haven't been checked. In three tests in Al and Cu, a larger cell moved r²SCAN's values by 0.001 to 0.08 eV (2 to 60%)."], "members": [{"member": "Al (in place of Rh)", "note": "r²SCAN's are 2.17 Å apart.", "r²SCAN": -0.324, "PBEsol": -0.327, "RPBE": -0.317}, {"member": "C (between the sites)", "note": "r²SCAN's are 2.88 Å apart.", "r²SCAN": -0.187, "PBEsol": -0.203, "RPBE": -0.181}, {"member": "Cu (in place of Rh)", "note": "r²SCAN's are 2.01 Å apart.", "r²SCAN": 0.062, "PBEsol": 0.047, "RPBE": 0.015}, {"member": "F (off-centre in a vacancy of Rh)", "note": "r²SCAN's are 2.52 Å apart. Its own record lists doubts.", "r²SCAN": 0.438, "PBEsol": 0.425, "RPBE": 0.357}, {"member": "H (between the sites)", "note": "r²SCAN's are 2.77 Å apart.", "r²SCAN": -0.021, "PBEsol": -0.023, "RPBE": -0.02}, {"member": "N (between the sites)", "note": "r²SCAN's are 2.88 Å apart.", "r²SCAN": -0.201, "PBEsol": -0.227, "RPBE": -0.201}, {"member": "O (between the sites)", "note": "r²SCAN's are 2.24 Å apart. Its own record lists doubts.", "r²SCAN": -1.415, "PBEsol": -1.401, "RPBE": -1.307}, {"member": "Ti (in place of Rh)", "note": "r²SCAN's are 2.19 Å apart.", "r²SCAN": -0.046, "PBEsol": -0.038, "RPBE": -0.044}], "agreement": {"margin": 0.02, "all methods": {"on_each_member's_sign": {"agree": 6, "disagree": 0, "too_close_to_tell": 2}, "on_each_pair's_order": {"agree": 26, "disagree": 0, "too_close_to_tell": 2}}, "PBEsol against r²SCAN": {"on_each_member's_sign": {"agree": 8, "disagree": 0}, "on_each_pair's_order": {"agree": 26, "disagree": 0, "too_close_to_tell": 2}, "mean_difference": -0.00663, "mean_absolute_difference_as_percent_of_the_mean_size": 3.6, "mean_absolute_difference_in_changes_between_members_as_percent_of_their_mean_size": 2.9}, "RPBE against r²SCAN": {"on_each_member's_sign": {"agree": 6, "disagree": 0, "too_close_to_tell": 2}, "on_each_pair's_order": {"agree": 27, "disagree": 0, "too_close_to_tell": 1}, "mean_difference": -0.0005, "mean_absolute_difference_as_percent_of_the_mean_size": 9.4, "mean_absolute_difference_in_changes_between_members_as_percent_of_their_mean_size": 10.3}}}]}